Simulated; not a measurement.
{"property": "adsorption energy", "adsorbate": "SiH3(NiPr2)", "adsorbate_name": "(diisopropylamino)silane", "adsorbate_formula": "C6H17NSi", "surface": "a free monolayer of h-BN", "series": ["Adsorption of the monoaminosilanes on a free monolayer of h-BN, changing the amino group", "Adsorption of SiH3(NiPr2) on layered materials, changing the material"], "definition": "The energy of the slab with one adsorbate, less those of the relaxed clean slab and the free adsorbate, so that a negative one means binding. It has no zero-point, thermal or spin–orbit term.", "method": "Plane-wave PAW DFT, with a dipole correction and Gaussian smearing of 0.01 eV, extrapolated to none. r²SCAN+rVV10 relaxed the slabs at a cutoff of 570 eV with the Γ point. rev-vdW-DF2, RPBE-D3, HSE06-D3 and ωB97M-V are self-consistent single points on those structures, at 510 eV (570 for ωB97M-V). D3 is the dftd3 library's, with zero damping for RPBE and Becke–Johnson damping for HSE06. The free adsorbate is in a box, at Γ, relaxed from a conformer that the learned potential OrbMol chose. The DFT code's cutoffs are the middle of a smooth edge, and its single points have its search for lower electronic states. The slab's runs have no spin, and that with the adsorbate was tested for a magnetic state.", "slab": "The sheet has the bulk crystal's lattice, and one atom is held so that it can't drift. Its cell has 25 B and 25 N, and one adsorbate on one side, which is 0.74 per nm².", "search": "The learned potential PET-MAD with D3 and another learned potential proposed poses from 240 starts and 48 further moves. DFT took a few steps in 10 trials, and went on to relax 4. The search was for the whole molecule, and didn't look for its reactions, whose products may lie much lower. Starts were put in contact, so a barrier may lie between the gas and a structure here.", "known_errors": "Against 9 measured energies of hydrocarbons, N₂ and CO on graphite or graphene, r²SCAN+rVV10 passed our check. It missed them by 0.01 eV on average (3% of their mean), and changes between like cases by 0.02 eV (7%). The other methods' errors in the energies were 6% in rev-vdW-DF2 and 6% in RPBE-D3. None of those adsorbates had Si, so this case counts as unchecked. In 76 adsorptions of molecules on silicon and, less often, its oxide and nitride, mostly weak ones, the mean differences from our values corrected to CCSD(T) were 8% (0.05 eV) for r²SCAN+rVV10, 10% for rev-vdW-DF2, 12% for ωB97M-V, 15% for RPBE-D3 and 17% for HSE06-D3. In 70 random cases, two searches that were at least as thorough as this one differed by over 0.05 eV in five (by up to 1.2 eV, or about 50%), and in a sixth only one of them found a minimum with the molecule whole. So a lower structure is missed in a few per cent or more. In 25 cases, 1.3 to 2 times the area moved the energy by 0.02 eV on average (1%), and 0.19 at most. In 27 cases on nine crystalline faces, a slab half as thick again moved it by 0.01 eV on average (1%) and 0.08 at most, but on rutile TiO₂(110) the thickness moved it by up to 0.3 eV (12%).", "adsorption_energy_eV": {"r²SCAN+rVV10": -0.52, "rev-vdW-DF2": -0.49, "RPBE-D3": -0.51, "HSE06-D3": -0.54, "ωB97M-V": -0.62}, "agreement": "The 5 functionals agree on the sign. They span 0.13 eV, or 25% of r²SCAN+rVV10's value.", "log10_of_the_desorption_rate_per_s": {"about": "Only an estimate, which takes the binding energy for the barrier. Its prefactor of 1e16 per second is assumed, and could be off by two or three powers of ten. Each 0.1 eV of error in the energy is about another, and r²SCAN+rVV10 mostly binds too strongly, so the true rate is probably higher, and may lie outside the range. A reaction may come first.", "150 °C": {"r²SCAN+rVV10": 10, "range_over_the_functionals": [9, 10]}, "300 °C": {"r²SCAN+rVV10": 11, "range_over_the_functionals": [11, 12]}}, "in_r²SCAN+rVV10": {"geometry": {"about": "A bond here is a distance within 0.4 Å of the sum of two covalent radii, or 0.3 Å with H.", "binding": "No atom of it is within bonding distance of the surface, and it has no ordinary hydrogen bond.", "pair_that_comes_nearest_to_a_bond_ang": {"adsorbate H to surface B": 2.78}, "height_of_its_lowest_C_over_the_outermost_B_and_N_ang": 3.43, "largest_move_in_the_slab_but_for_H_ang": {"B": 0.07}, "shortest_distance_to_its_periodic_images_ang": 6.59}, "parts_of_the_energy_eV": {"straining_the_slab": 0.0, "straining_the_adsorbate": 0.01, "joining_the_two_in_those_shapes": -0.53}, "rVV10's_term_within_the_whole_eV": -0.36, "bader_charges_e": {"net_on_the_adsorbate's_atoms": -0.01}, "dipole_of_the_free_adsorbate_debye": 1.41, "shift_of_the_vacuum_level_on_adsorption_eV": 0.33, "structure": {"about": "In Å, from the slab's nearest atom, with z along the outward normal.", "cell_ang": [[12.503, 0.0, 0.0], [-6.251, 10.828, 0.0], [0.0, 0.0, 21.0]], "adsorbate": ["Si -0.32 1.67 6.23", "H -1.08 2.91 6.57", "H 1.11 1.95 6.51", "H -0.82 0.60 7.12", "C -1.41 -0.87 3.47", "C -1.72 0.41 4.23", "C -2.71 1.30 3.48", "N -0.49 1.13 4.61", "C 0.35 1.63 3.51", "C 0.45 3.16 3.51", "C 1.73 0.98 3.52", "H -0.89 -0.65 2.53", "H -0.77 -1.53 4.06", "H -2.33 -1.40 3.21", "H -2.20 0.12 5.18", "H -2.28 1.65 2.54", "H -2.98 2.17 4.07", "H -3.62 0.75 3.23", "H -0.14 1.34 2.58", "H 0.92 3.51 4.44", "H -0.53 3.62 3.44", "H 1.07 3.51 2.68", "H 1.65 -0.10 3.43", "H 2.35 1.36 2.70", "H 2.25 1.20 4.46"], "nearest_atoms_of_the_slab": ["N 0.00 0.00 0.00", "N -1.25 2.17 0.00", "B 0.00 -1.44 0.01", "B -2.50 2.89 0.02", "B -1.25 0.72 0.00", "B 0.00 2.89 0.01", "N -1.25 -2.17 0.02", "N -3.75 2.17 0.03", "B 1.25 0.72 0.01", "N 0.00 4.33 0.02", "N 1.25 2.17 0.01", "N 2.50 0.00 0.02", "N -2.50 0.00 0.01", "B -3.75 0.72 0.03", "B 1.25 5.05 0.04", "B 2.50 2.89 0.04", "B 3.75 0.72 0.04", "B -2.50 -1.44 0.03", "N 3.75 2.17 0.06", "N 2.50 4.33 0.05", "N -5.00 0.00 0.06", "N -3.75 -2.17 0.05", "N 1.25 -2.17 0.03", "N -2.50 4.33 0.03", "B 2.50 -1.44 0.03", "B -1.25 5.05 0.03", "B -1.25 -3.61 0.05", "B -5.00 2.89 0.05"]}}, "orbital_levels_from_the_vacuum_eV": {"about": "A thin slab's edges differ from a thick crystal's, and may be those of either face. An empty level within 1.2 eV of the vacuum is left out.", "r²SCAN+rVV10": {"clean_slab_over_the_whole_zone": {"highest_filled": -6.03}, "free_adsorbate": {"highest_filled": -5.15}, "clean_slab_on_the_mesh": {"highest_filled": -6.44}, "with_the_adsorbate_on_the_mesh": {"highest_filled": -5.33, "shares_of_those_on_the_adsorbate": [1.0]}}, "HSE06": {"clean_slab_over_the_whole_zone": {"highest_filled": -6.57}, "free_adsorbate": {"highest_filled": -5.83}, "clean_slab_on_the_mesh": {"highest_filled": -7.0}, "with_the_adsorbate_on_the_mesh": {"highest_filled": -5.99, "shares_of_those_on_the_adsorbate": [1.0]}}}, "runs_below": "They are those on the slab with its adsorbate, and any that ran out of memory. The references' had like inputs, and are left out with their warnings. The first steps were stopped after six on purpose, which the DFT code can call a failure.", "run_times": ["relaxations with a learned potential, and not DFT (75 atoms): 34 s on one shared H100.", "search for poses with the learned potential PET-MAD-S 1.6.0 and D3 (75 atoms): 740 s on 16 vCPUs (Intel Xeon).", "r²SCAN+rVV10 first steps from several poses in the DFT code, 3 runs (75 atoms): 66 to 375 s each on 8 vCPUs (AMD EPYC, Intel Xeon).", "r²SCAN+rVV10 relaxation, 3 runs (75 atoms): 39 to 175 s each on 8 vCPUs (Intel Xeon).", "r²SCAN+rVV10 single point, 2 runs (75 atoms): 115 to 186 s each on 8 vCPUs (Intel Xeon).", "rev-vdW-DF2 and RPBE single points (75 atoms): 29 s on 8 vCPUs (Intel Xeon).", "HSE06 single point (75 atoms): 174 s on 8 vCPUs (Intel Xeon).", "ωB97M-V single point (75 atoms): 692 s on 8 vCPUs (Intel Xeon)."]}